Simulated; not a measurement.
{"formula": "V6GaSn", "space_group": "Pm-3", "property": "Mössbauer parameters", "of": {"nucleus": "119Sn"}, "method": {"name": "r²SCAN", "program": "dft", "known_error": "In our tests its isomer shifts missed 27 measured ones by 0.12 mm/s on average, and its splittings were typically a quarter off, and too large for tin(II)."}, "notes": ["The parameters are for atoms at rest. Velocities are for the γ ray of 23.87 keV. The splitting has the sign of eQVzz, for the excited level's tabulated quadrupole moment Q of −132 mb (Stone, IAEA, INDC(NDS)-0833, 2021).", "The hyperfine field rests on the calculated magnetic order, leaves out its orbital and dipolar parts, and isn't given as a value. At Sb in Pd₂MnSb it was 15% too large (Phys. Rev. C 13, OSTI 7362589).", "The isomer shift is against CaSnO₃ or SnO₂, from the density at the nucleus by a straight line that is fitted to the measured shifts of 27 sites. How well it ranks similar crystals hasn't been tested.", "Spin–orbit coupling is left out, which can move the gradients at and beside Sn. In our tests it moved some heavy elements' by next to nothing, and Bi's in Bi₂Se₃ by over half.", "The gradients are those of the magnetic state, whose order, uneven filling of the orbitals or slight distortion can give a site a gradient or an asymmetry that the structure's symmetry forbids.", "The remaining notes are on the crystal's structure and ground state.", "r²SCAN can give a metal moments that are too large, or that the real one lacks, and can choose the wrong order."], "caution": "The crystal's structure or ground state is in some doubt; see the notes after the results.", "structure": {"cell": {"a": 4.927}, "sites": [["V", "6f", 0.2433, 0, 0.5], ["Ga", "1a", 0, 0, 0], ["Sn", "1b", 0.5, 0.5, 0.5]], "relaxed_in": "r²SCAN", "starting_structure": "a calculated one from the Materials Project"}, "values": {"sites": {"Sn": {"isomer_shift_mm_per_s": 1.47, "quadrupole_splitting_mm_per_s": -0.13, "Vzz_1e21_V_per_m2": 1.57, "asymmetry": 0, "Vzz_axis": "along ⟨111⟩", "contact_hyperfine_field_T": null}}}, "ground_state": {"method": "r²SCAN", "program": "dft", "energy_above_hull_meV_per_atom": 35, "magnetic_order": "antiferromagnetic"}, "notes_on_the_results": {"notes": ["At Sn the calculation gives a contact hyperfine field of zero.", "By Löwdin's projections, Sn's valence shell holds 1.34 s and 3.43 p electrons, of which the p orbital along the axis of Vzz holds 1.15 electrons, and the two across it 1.14 each on average. These counts move charge from anions to cations, so they compare only between sites with like neighbours, and to about 0.03 electron. In our tests an imbalance of under 0.2 electron followed the gradient poorly. In a few test crystals an s electron was worth about +3.6 mm/s of shift, and a p electron −0.4.", "The structure's symmetry would allow no gradient at Sn, but the magnetic order, or a distortion too slight to be shown, breaks that symmetry.", "The remaining notes are on the crystal's structure and ground state.", "In its magnetic order, a distortion strains the crystal by up to 0.6% and shifts atoms by up to 0.05 Å, which is averaged out in the structure that is given."]}, "run_times": {"this_property": ["r²SCAN single point with electric field gradients, 2 runs (8 atoms, spin-polarised): 95 s (1,458 k-points) and 3.1 min (3,456 k-points) on 16 vCPUs (AMD EPYC).", "r²SCAN single point (8 atoms, 686 k-points, spin-polarised): 49 s on 16 vCPUs (AMD EPYC).", "Together these used 88 vCPU-minutes."]}}